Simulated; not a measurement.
{"formula": "In3Sb", "space_group": "P6_3/mmc", "property": "orbital make-up of the electronic states", "method": {"name": "r²SCAN+rVV10, with Löwdin's projections of the states", "program": "our DFT code", "known_error": "In our tests on 61 crystals, our DFT code and VASP agreed within 0.05 eV on a centre and 1 point on a share nine times in ten, but another choice of orbitals often changes a share by 10 to 60% of itself, and typically moves a centre by 0.1 eV, or by 0.3 for an early metal's d and 0.7 for a metal's p."}, "notes": ["Our DFT code projects the states on free atoms' orbitals, made orthogonal by Löwdin's method, and our own script averages over energy, so counts and shares are approximate.", "A shell's centre is the mean energy of the middle 80% of its filled states, over all its element's atoms, and its marks are the means around their 10% and 90% points. Its count includes its share of the bonds, so a formally empty shell has one too.", "Energies are from the Fermi level, and states are counted down to −17 eV. A shell may have gaps between its marks, so its centre is a mean and needn't be a level. Weight in a distant band can pull a mark far out, and the centre too.", "Densities of states are of both spins, and are converged to about 5%, except beside narrow peaks and in dips. Those at the Fermi level are averaged over about 0.1 eV, so beside a steep edge they take in its tail.", "The rest of the states lies in shells that aren't named, such as most elements' outer s, or in no orbital, as between the atoms.", "These states are calculated without spin–orbit coupling, which would split In 5p and Sb 5p."], "structure": {"cell": {"a": 6.954, "c": 5.137}, "sites": [["In", "6h", 0.8343, 0.6686, 0.25], ["Sb", "2c", "1/3", "2/3", 0.25]], "relaxed_in": "r²SCAN+rVV10", "starting_structure": "a calculated one from the Alexandria database"}, "values": {"filled_shells": {"In 5s": {"electrons_per_atom": 1.4, "centre_eV": -4.32, "lower_mark_eV": -8.1, "upper_mark_eV": -0.9}, "In 5p": {"electrons_per_atom": 1.6, "centre_eV": -4.11, "lower_mark_eV": null, "upper_mark_eV": -0.8}, "Sb 5s": {"electrons_per_atom": 1.7, "centre_eV": -8.67, "lower_mark_eV": -10.6, "upper_mark_eV": -3.4}, "Sb 5p": {"electrons_per_atom": 3.2, "centre_eV": -2.72, "lower_mark_eV": -6.5, "upper_mark_eV": -0.6}}, "states_at_the_fermi_level_per_eV_per_atom": 0.28, "mean_states_per_eV_per_atom_in_ranges_from_the_fermi_level": {"−1.5 to 0 eV": 0.49, "−0.3 to 0 eV": 0.36, "0 to 0.3 eV": 0.3, "0 to 1.5 eV": 0.47}, "shares_at_the_fermi_level_percent": {"In 5p": 42, "Sb 5p": 28, "In 5s": 23, "Sb 5s": 4, "the rest": 3}, "states_at_the_fermi_level_per_eV_per_atom_of_its_element": {"In 5s": 0.088, "In 5p": 0.16, "Sb 5s": 0.045, "Sb 5p": 0.31}}, "ground_state": {"method": "r²SCAN+rVV10", "program": "our DFT code", "energy_above_hull_meV_per_atom": 137, "magnetic_order": "none"}, "notes_on_the_results": {"notes": ["Part of In 5p lies far down, among the s bands, which pull its lower mark down to −9.5 eV, so that isn't given as a value.", "Within 1.5 eV of the Fermi level the density of states, per eV and atom and averaged over about 0.1 eV, is highest (0.67) at +0.85 eV. Within 1.5 eV of the Fermi level it is lowest (0.27) at +0.05 eV."]}, "run_times": {"this_property": ["Our DFT code, r²SCAN+rVV10 single point with density of states (8 atoms, 252 k-points, 1,573-point k-mesh for the density of states): 12 s on 16 vCPUs (AMD EPYC)."]}}